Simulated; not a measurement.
{"formula": "Bi2AsS2", "space_group": "C2/m", "property": "surface energy and band edges", "of": {"face": "(2 0 -3)", "termination": "S, with S at 0.22 Å and As at 0.76 Å beneath it as cut"}, "method": {"name": "r²SCAN+rVV10 on a slab, with HSE06 for the band edges that are marked so", "program": "dft", "known_error": "In our tests on ten faces, ionisation energies were on average 0.4 eV off in HSE06 and 0.8 in r²SCAN, and up to 1.1 and 1.7 too low (MgO), and seven faces' affinities 0.3 and 0.4 eV off on average, and up to 0.9 and 1.2; the surface energy is untested."}, "notes": ["Layers, chains or molecules can stay where the learned potential left them, with forces under the limit, so the outer atoms' moves are unsure.", "The cut breaks 3.0 Bi–S (2.64 Å) bonds per nm², besides 3.0 Bi–As (3.30 Å) contacts, for the two new faces together.", "The slab is bare and stoichiometric. A learned potential (PET-OMat) chose its cut and starting positions, from which r²SCAN+rVV10 relaxed it, with its middle held. A reconstruction may have been missed.", "The remaining notes are on the crystal's structure and ground state.", "Without spin–orbit coupling, the gap in r²SCAN+rVV10 of a compound of Pb, Bi or Po can be far wider than the real one, as it is in PbTe and Bi₂Te₃.", "With spin–orbit coupling a gap in r²SCAN+rVV10 is usually too narrow, so it needn't be nearer the real one than the gap without."], "caution": "Some of these results are doubtful; see the notes after them.", "values": {"surface_energy_J_per_m2": 0.49, "ionisation_energy_eV": 5.21, "electron_affinity_eV": 4.77, "ionisation_energy_hse06_eV": 5.3, "electron_affinity_hse06_eV": 4.63, "gap_at_face_eV": 0.45, "tensile_surface_stress_averaged_over_directions_N_per_m": 0.2, "outer_atoms_move_out_from_slab_middle_A": {"S": -0.02}}, "structure": {"cell": {"a": 10.841, "b": 4.057, "c": 12.699, "beta": 112.94}, "sites": [["Bi", "4i", 0.087, 0, 0.3975], ["Bi", "4i", 0.2736, 0, 0.8331], ["As", "4i", 0.1152, 0, 0.0088], ["S", "4i", 0.3317, 0, 0.4211], ["S", "4i", 0.4737, 0, 0.7634]], "relaxed_in": "r²SCAN+rVV10", "starting_structure": "a calculated one, made by putting other elements into a structure from the Materials Project or the Crystallography Open Database and relaxing it with the learned potential PET-OMat", "slab": {"atoms": 50, "thickness_A": 19.5, "surface_cell": {"a": 4.06, "b": 16.39, "gamma": 97.1}}}, "ground_state": {"method": "r²SCAN+rVV10", "program": "dft", "energy_above_hull_meV_per_atom": 15, "magnetic_order": "none"}, "notes_on_the_results": {"notes": ["The values leave out spin–orbit coupling, which takes the crystal's gap from 0.45 to 0.00 eV, and can move both band edges. If it inverts the bands, the real face may have states that cross the gap."]}, "run_times": {"this_property": ["The learned potential PET-OMat, first guess at the structure, which DFT may not use (10 atoms): 10 s on 4 vCPUs (Intel Xeon).", "The learned potential PET-OMat, screening and relaxations of candidate slabs, 3 runs (at most 128 atoms): from 44 s (1 face) to 3.1 min (16 faces) on 16 vCPUs, summing to 5.5 min.", "r²SCAN+rVV10 relaxation in a fixed cell, 2 runs (12 k-points, cell with vacuum, 5 steps): 68 s (30 atoms) and 71 s (40 atoms) on 4 vCPUs (Intel Xeon 6975P-C).", "r²SCAN+rVV10 relaxation in a fixed cell, 7 runs (cell with vacuum): from 52 s (30 atoms, 12 k-points, 7 steps) to 87 s (50 atoms, 12 k-points, 7 steps) on 16 vCPUs (AMD EPYC), summing to 8.4 min.", "r²SCAN+rVV10 single point, 6 runs: from 14 s (10 atoms, 147 k-points) to 2.4 min (40 atoms, 21 k-points, cell with vacuum) on 4 vCPUs, summing to 5.1 min.", "r²SCAN+rVV10 single point, 10 runs: from 17 s (30 atoms, 8 k-points, cell with vacuum) to 1.9 min (50 atoms, 70 k-points, cell with vacuum) on 16 vCPUs (AMD EPYC), summing to 6.2 min.", "r²SCAN+rVV10 single point with band energies, 3 runs (cell with vacuum): from 73 s (50 atoms, 21 k-points, bands at 21 k-points) to 1.7 min (50 atoms, 14 k-points, bands at 24 k-points) on 16 vCPUs (AMD EPYC), summing to 4.2 min.", "r²SCAN+rVV10 single point with band energies (10 atoms, 100 k-points, bands at 1 k-point): 9 s on 4 vCPUs (AMD EPYC 9R45).", "HSE06 single point with band energies (10 atoms, 100 k-points, bands at 5 k-points): 45 s on 16 vCPUs (AMD EPYC).", "HSE06 single point, 4 runs (30 atoms, cell with vacuum): from 8.9 min (4 k-points) to 37 min (10 k-points) on 16 vCPUs (AMD EPYC), summing to 1.7 h.", "Together these used 35 vCPU-hours.", "These runs were for 4 cuts of its faces together."]}}